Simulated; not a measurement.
{"formula": "Tl3PaNp2S6", "space_group": "C2/m", "property": "magnetic ground state among collinear orders", "method": {"name": "r²SCAN+rVV10", "program": "dft", "known_error": "On compounds of Ce, Yb and the actinides in our tests, it told rightly whether a magnet has a net moment or is an antiferromagnet in 29 of 41, and gave moments to 30 of 43 that have no magnetic order."}, "notes": ["The moments are spins alone, and a site's is that within a sphere whose radius is about 0.4 of its atom's shortest bond.", "The values with spin–orbit coupling rest on a further run, with no atom moved and the spins started along c. All the others leave it out. A small change in an actinide's spin doesn't show that the coupling matters little.", "The polarisation is averaged over about 0.1 eV.", "Few compounds of Pa have been made, so a missing competing phase is likelier than usual.", "A partly filled 5f shell has several states in r²SCAN, and a calculation can end in one that is up to 0.1 eV per atom above the lowest, with another gap and another ranking of the magnetic orders.", "The moments on protactinium and neptunium are the spins alone, without the orbital moment, which opposes the spin and is usually as large or larger. The real moments on protactinium and neptunium, and their order, may be quite different, or they may vanish.", "r²SCAN+rVV10 can give a metal moments that are too large, or that the real one lacks, and can choose the wrong order."], "caution": "Some of these results are doubtful; see the notes after them.", "values": {"magnetic_order": "ferromagnetic", "kind_of_order_is_decided_in_this_method": true, "net_moment_μB_per_formula_unit": 10.0, "magnetisation_T": 0.36, "site_moments_μB": {"Pa": 1.11, "Np": 3.71}, "spin_polarisation_at_fermi_level_percent": 100, "whole_band_gap_of_the_insulating_spin_eV": 2.49, "with_spin_orbit": {"sizes_of_spin_moments_μB": {"Pa": 0.98, "Np": 3.53}, "net_spin_moment_μB_per_formula_unit": 9.59}, "without_it_on_the_same_k_points": {"sizes_of_spin_moments_μB": {"Pa": 1.11, "Np": 3.7}, "net_spin_moment_μB_per_formula_unit": 10.0}, "list_of_orders": [{"order": "parallel spins", "energy_meV_per_magnetic_atom": 0}, {"order": "spins opposed in none of the Np–Np pairs at 3.95 Å, half of the Np–Pa pairs at 4.03 Å, half of the Np–Np pairs at 4.11 Å and half of the Np–Pa pairs at 4.12 Å", "energy_meV_per_magnetic_atom": 16.7}, {"order": "spins opposed in all of the Np–Np pairs at 3.95 Å, half of the Np–Pa pairs at 4.03 Å, half of the Np–Np pairs at 4.11 Å and all of the Np–Pa pairs at 4.12 Å", "energy_meV_per_magnetic_atom": 30}]}, "structure": {"cell": {"a": 7.05, "b": 12.217, "c": 7.855, "beta": 107.29}, "sites": [["Tl", "2a", 0, 0, 0], ["Tl", "4g", 0, 0.3314, 0], ["Pa", "2d", 0, 0.5, 0.5], ["Np", "4h", 0, 0.1675, 0.5], ["S", "4i", 0.2428, 0, 0.7048], ["S", "8j", 0.2321, 0.3372, 0.7028]], "relaxed_in": "r²SCAN+rVV10", "starting_structure": "a calculated one from the Alexandria database"}, "ground_state": {"method": "r²SCAN+rVV10", "program": "dft", "energy_above_hull_meV_per_atom": 90}, "notes_on_the_results": {"notes": ["By their coarse meshes of k-points, the list's energies can be several meV off.", "This is the lowest state found from 18 collinear starts. The list's distances and energies, per Pa or Np atom, are from rougher runs with fewer k-points, on the structure to which parallel spins first relaxed. With the two compared states relaxed and with the full k-points, the best other state lies 20 meV per Pa or Np atom higher. The list leaves out further states, from +24 up.", "It is a half-metal, with its gap in the minority spin. r²SCAN puts the filled 5f levels of protactinium and neptunium too high and the empty ones too low, which can close a gap, and then makes its magnetic order and spin polarisation unreliable."]}}